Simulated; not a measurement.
{"material": "amorphous Sc₀.₈Zr₀.₂O₁.₃₇N₀.₁₅ on GaN", "family": "amorphous insulators on GaN and silicon carbide", "design": {"channel": "GaN", "host": "Sc", "guest": "Zr", "share": 0.2, "nitrogen": 0.1}, "what": "one cell of amorphous Sc₀.₈Zr₀.₂O₁.₃₇N₀.₁₅", "formula": "Sc32Zr8N6O55", "method": "Quenched from the melt with the learned potential PET-MAD, which also gave the vibrations, and relaxed with its cell in r²SCAN (our DFT code). The gap with vibrations is from one snapshot, so its difference from the gap at rest is noisy. A gap is at Γ. It passes over one filled level for every 20 anions, and up to as many empty ones that are spread over fewer than ten atoms. The optical permittivity is from r²SCAN in VASP.", "check_against_measurements": {"summary": "Barriers for holes were compared with 18 photoemission values from three groups, mostly of simple oxides on GaN. A change of insulator within one group's values was 0.63 eV off, against 1.03 eV for predicting no change, but among the metal oxides alone it was hardly better than predicting no change. Barriers for electrons failed the same check (1.6 eV off, no better than no change), and oxynitrides, the interface's own dipole and the other properties are unchecked.", "properties": {"barrier for holes": {"bar": "missed, with an error in a change of 0.63 eV, where 0.5 was allowed and predicting no change gives 1.03", "least_change_taken_as_resolved": "0.65 eV"}}, "failed": {"barrier for electrons": "an error in a change of 1.63 eV, against a bar of 0.50 and 1.60 for predicting no change"}}, "known_limit": "Against 12 measured cases on GaN and SiC, ten of this method's conduction edges were within about 0.8 eV, as often high as low. MgO's was about 3 eV too low, and that of an oxide of Al and Ti 1.5 eV too high. So a change in the barrier for electrons between insulators was no better than predicting none.", "caveats": ["By our own rule, a cell is partly crystallised if its cations' strongest Bragg peak is over half a perfect crystal's. Glassy ones have 0.15 to 0.4 of it, and some lie between.", "The hybrid's gaps of these glasses can miss those of real films by about 2 eV either way. Silica's is 9.9 eV against a measured 8.9 (Afanas'ev and Stesmans, 2000), and MgO's barriers on GaN are 2.3 eV for holes and 0.1 for electrons, against a measured 1.2 and 2.8 (Supardan and colleagues, 2019)."], "quench_ps": 14.1, "partly_crystallised": false, "gap_ev": {"r2scan": 3.158, "hse06": 4.117, "dielectric_dependent_pbe0": 4.671, "dielectric_dependent_pbe0_with_vibrations": 4.539}, "cations": {"Sc": {"anions_around": 5.969, "median_bond_angstrom": 2.124}, "Zr": {"anions_around": 5.875, "median_bond_angstrom": 2.128}}, "largest_force_left_ev_angstrom": 0.028, "structure_from_learned_potential": {"lattice_angstrom": [[11.029, 0.0, 0.0], [0.0, 11.029, 0.0], [0.0, 0.0, 11.029]], "sites_fractional": [["Sc", 0.2201, 0.4047, 0.4404], ["Sc", 0.2391, 0.6639, 0.3178], ["Sc", 0.0158, 0.1831, 0.2074], ["O", 0.6979, 0.067, 0.181], ["Sc", 0.717, 0.4948, 0.4542], ["O", 0.3256, 0.3134, 0.7295], ["O", 0.719, 0.5571, 0.8015], ["Sc", 0.7725, 0.3958, 0.7461], ["O", 0.448, 0.4942, 0.8653], ["Zr", 0.7338, 0.6566, 0.9484], ["O", 0.1809, 0.0905, 0.154], ["Sc", 0.4777, 0.184, 0.3906], ["O", 0.3767, 0.4853, 0.5279], ["O", 0.8446, 0.6263, 0.5312], ["N", 0.3161, 0.7632, 0.467], ["Sc", 0.7664, 0.1632, 0.0359], ["O", 0.6391, 0.6054, 0.1151], ["Sc", 0.1085, 0.3942, 0.7345], ["Sc", 0.2059, 0.6689, 0.6143], ["Sc", 0.4551, 0.4396, 0.2177], ["Zr", 0.4305, 0.8546, 0.328], ["Zr", 0.4694, 0.4489, 0.689], ["O", 0.3415, 0.4364, 0.0647], ["O", 0.2254, 0.9854, 0.9008], ["O", 0.1191, 0.2987, 0.5773], ["O", 0.483, 0.9268, 0.7662], ["O", 0.8319, 0.7818, 0.1053], ["Zr", 0.2837, 0.1885, 0.6093], ["Sc", 0.4052, 0.0445, 0.8945], ["O", 0.0595, 0.257, 0.8432], ["Zr", 0.4779, 0.3159, 0.9481], ["Sc", 0.9908, 0.6543, 0.0614], ["Sc", 0.87, 0.1268, 0.7831], ["O", 0.0793, 0.6026, 0.2239], ["Zr", 0.7685, 0.0475, 0.3464], ["N", 0.5917, 0.7833, 0.9402], ["Sc", 0.6705, 0.9118, 0.7911], ["Sc", 0.6364, 0.1924, 0.6236], ["O", 0.533, 0.8562, 0.4946], ["Sc", 0.3527, 0.1174, 0.1544], ["O", 0.2948, 0.7975, 0.7189], ["N", 0.3379, 0.7115, 0.9748], ["Sc", 0.7198, 0.7757, 0.5213], ["O", 0.9861, 0.9856, 0.8129], ["O", 0.5738, 0.8357, 0.2036], ["O", 0.7807, 0.865, 0.3755], ["O", 0.4319, 0.65, 0.2745], ["Sc", 0.9002, 0.6624, 0.7099], ["Sc", 0.4462, 0.7382, 0.8195], ["O", 0.2876, 0.4781, 0.2915], ["O", 0.4156, 0.0342, 0.3167], ["N", 0.9276, 0.1241, 0.3645], ["O", 0.2189, 0.5401, 0.7471], ["O", 0.6544, 0.1546, 0.4428], ["Sc", 0.4859, 0.7074, 0.0938], ["O", 0.0753, 0.3625, 0.3236], ["O", 0.3122, 0.2462, 0.4432], ["Sc", 0.3887, 0.9095, 0.6031], ["Sc", 0.1321, 0.1419, 0.9723], ["O", 0.8527, 0.5187, 0.0314], ["O", 0.8525, 0.3007, 0.138], ["O", 0.8403, 0.2462, 0.6408], ["O", 0.0998, 0.5161, 0.9927], ["N", 0.7535, 0.9942, 0.9354], ["O", 0.8669, 0.3998, 0.4345], ["O", 0.596, 0.3709, 0.071], ["O", 0.6176, 0.4218, 0.3121], ["Sc", 0.4638, 0.6436, 0.4847], ["O", 0.7208, 0.0561, 0.6944], ["Sc", 0.7306, 0.7312, 0.2474], ["Sc", 0.6087, 0.9552, 0.0582], ["O", 0.8123, 0.2749, 0.8873], ["Sc", 0.953, 0.2586, 0.4876], ["N", 0.9542, 0.0881, 0.0514], ["Sc", 0.1643, 0.4382, 0.1614], ["O", 0.7622, 0.7937, 0.6938], ["O", 0.5548, 0.1345, 0.9728], ["O", 0.4142, 0.9624, 0.0573], ["Sc", 0.9754, 0.5342, 0.3768], ["O", 0.0583, 0.7543, 0.6732], ["O", 0.0913, 0.2974, 0.0785], ["Sc", 0.9581, 0.3697, 0.973], ["O", 0.2791, 0.8205, 0.2234], ["O", 0.8232, 0.5734, 0.2774], ["O", 0.3281, 0.1968, 0.9718], ["O", 0.1314, 0.5721, 0.4697], ["Zr", 0.9196, 0.9207, 0.9842], ["O", 0.433, 0.2601, 0.2311], ["O", 0.2298, 0.0161, 0.6344], ["Sc", 0.2447, 0.8588, 0.0482], ["O", 0.9455, 0.4729, 0.7515], ["O", 0.8971, 0.7211, 0.8913], ["Sc", 0.2757, 0.5464, 0.9272], ["O", 0.6344, 0.6548, 0.4164], ["O", 0.4583, 0.1243, 0.5858], ["O", 0.0735, 0.8124, 0.0301], ["Zr", 0.7391, 0.4415, 0.1699], ["O", 0.5694, 0.3024, 0.7813], ["O", 0.6344, 0.4048, 0.5937], ["Sc", 0.138, 0.9042, 0.7508], ["O", 0.4959, 0.6381, 0.6668]]}, "structure_after_r2scan": {"lattice_angstrom": [[10.79, -0.061, 0.324], [-0.061, 10.891, -0.057], [0.324, -0.057, 11.244]], "sites_fractional": [["Sc", 0.2298, 0.3943, 0.4409], ["Sc", 0.2419, 0.6626, 0.327], ["Sc", 0.0234, 0.1697, 0.2008], ["O", 0.6786, 0.0909, 0.1951], ["Sc", 0.7065, 0.4768, 0.4599], ["O", 0.312, 0.3194, 0.7155], ["O", 0.7243, 0.5641, 0.801], ["Sc", 0.7781, 0.3948, 0.7514], ["O", 0.4441, 0.5057, 0.8608], ["Zr", 0.7279, 0.6536, 0.9574], ["O", 0.1843, 0.0635, 0.1333], ["Sc", 0.5115, 0.2137, 0.3408], ["O", 0.3602, 0.5019, 0.5372], ["O", 0.8396, 0.6158, 0.5234], ["N", 0.3063, 0.7696, 0.4687], ["Sc", 0.7559, 0.1759, 0.0387], ["O", 0.6185, 0.5967, 0.1305], ["Sc", 0.1122, 0.3897, 0.7211], ["Sc", 0.207, 0.6605, 0.6172], ["Sc", 0.4644, 0.4657, 0.2117], ["Zr", 0.4189, 0.873, 0.3331], ["Zr", 0.4592, 0.4512, 0.6901], ["O", 0.3515, 0.4561, 0.0675], ["O", 0.2348, 0.9851, 0.8864], ["O", 0.1248, 0.2809, 0.567], ["O", 0.5016, 0.904, 0.7727], ["O", 0.8185, 0.7745, 0.0997], ["Zr", 0.2934, 0.18, 0.6051], ["Sc", 0.4184, 0.0497, 0.875], ["O", 0.065, 0.2665, 0.8449], ["Zr", 0.4821, 0.3245, 0.959], ["Sc", 0.9793, 0.6502, 0.1077], ["Sc", 0.8695, 0.1303, 0.7842], ["O", 0.0845, 0.602, 0.2452], ["Zr", 0.7597, 0.0425, 0.3447], ["N", 0.5864, 0.7763, 0.9512], ["Sc", 0.6912, 0.8934, 0.8013], ["Sc", 0.6293, 0.1844, 0.6345], ["O", 0.5344, 0.8541, 0.4843], ["Sc", 0.3578, 0.1193, 0.1363], ["O", 0.2976, 0.7899, 0.7209], ["N", 0.3263, 0.7174, 0.9751], ["Sc", 0.7148, 0.7706, 0.5092], ["O", 0.9932, 0.9956, 0.8186], ["O", 0.5654, 0.8458, 0.207], ["O", 0.779, 0.8575, 0.3623], ["O", 0.4341, 0.6512, 0.286], ["Sc", 0.8871, 0.6668, 0.705], ["Sc", 0.4494, 0.7265, 0.8234], ["O", 0.2935, 0.4765, 0.2957], ["O", 0.4172, 0.0521, 0.3011], ["N", 0.9231, 0.1177, 0.3591], ["O", 0.2143, 0.5403, 0.758], ["O", 0.6412, 0.1425, 0.4535], ["Sc", 0.4614, 0.7222, 0.0981], ["O", 0.0941, 0.331, 0.3246], ["O", 0.3681, 0.2554, 0.4578], ["Sc", 0.4018, 0.9065, 0.6186], ["Sc", 0.1342, 0.1377, 0.9587], ["O", 0.8538, 0.5225, 0.0278], ["O", 0.8661, 0.3057, 0.138], ["O", 0.8434, 0.2484, 0.6396], ["O", 0.0945, 0.5166, 0.0225], ["N", 0.7487, 0.0033, 0.9446], ["O", 0.8634, 0.3952, 0.412], ["O", 0.6246, 0.3665, 0.0623], ["O", 0.6123, 0.3955, 0.314], ["Sc", 0.46, 0.6508, 0.4816], ["O", 0.7175, 0.0575, 0.7143], ["Sc", 0.7093, 0.727, 0.2453], ["Sc", 0.6006, 0.9629, 0.0624], ["O", 0.8177, 0.2802, 0.8891], ["Sc", 0.958, 0.2557, 0.4726], ["N", 0.9531, 0.0902, 0.0501], ["Sc", 0.1717, 0.4294, 0.1722], ["O", 0.7714, 0.8079, 0.6619], ["O", 0.5506, 0.1421, 0.9911], ["O", 0.4123, 0.9602, 0.0416], ["Sc", 0.9658, 0.5489, 0.3938], ["O", 0.0553, 0.7508, 0.6751], ["O", 0.1096, 0.2889, 0.0771], ["Sc", 0.9713, 0.3686, 0.9822], ["O", 0.292, 0.8129, 0.2145], ["O", 0.8392, 0.5861, 0.2585], ["O", 0.3307, 0.2011, 0.9582], ["O", 0.1265, 0.5556, 0.4802], ["Zr", 0.9137, 0.9194, 0.984], ["O", 0.4265, 0.2765, 0.1993], ["O", 0.2297, 0.0049, 0.6196], ["Sc", 0.2328, 0.8716, 0.0492], ["O", 0.9482, 0.4788, 0.7337], ["O", 0.8518, 0.765, 0.8666], ["Sc", 0.2637, 0.5509, 0.9328], ["O", 0.6358, 0.6374, 0.4087], ["O", 0.4516, 0.1011, 0.6602], ["O", 0.0599, 0.8047, 0.0374], ["Zr", 0.7489, 0.4408, 0.1735], ["O", 0.5639, 0.3038, 0.7914], ["O", 0.626, 0.3923, 0.5976], ["Sc", 0.1401, 0.9012, 0.7449], ["O", 0.506, 0.6389, 0.6572]]}, "run_times": ["r²SCAN and HSE06 on the channel's crystal in our DFT code (4 atoms): 11 s on 16 vCPUs (Intel Xeon).", "melt, quench and vibrations of the glass with PET-MAD, 6 runs (101 atoms): 845 to 1,764 s each on 4 vCPUs (AMD EPYC, Intel Xeon).", "r²SCAN relaxation of the glass in our DFT code, 6 runs (101 atoms): 99 to 674 s each on 16 vCPUs (AMD EPYC, Intel Xeon).", "levels of the glass in our DFT code, once with HSE06 and twice with dielectric-dependent PBE0, 6 runs (101 atoms): 219 to 542 s each on 16 vCPUs (AMD EPYC, Intel Xeon).", "melt and quench of the insulator on the channel with PET-MAD, 10 runs (290 atoms): 851 to 1,821 s each on 16 vCPUs (AMD EPYC, Intel Xeon).", "r²SCAN relaxation of the stack in our DFT code, 10 runs (380 atoms): 375 to 985 s each on 16 vCPUs (AMD EPYC, Intel Xeon)."]}